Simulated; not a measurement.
{"title": "PH₂* → PH* + H*, at two bonded surface atoms (Al–PH₂ and As–H) on AlAs(110)", "sort": "decomposition of an adsorbed fragment", "process": "epitaxy on AlAs from the vapour, or its doping, pretreatment or contamination", "equation": "PH₂* → PH* + H*", "surface": "AlAs(110): unreconstructed, and the face of cleavage rather than the usual one of growth. It is clean but for the reacting site. The site is two bonded surface atoms (Al and As), of which the first bears PH₂ and the second H. In the equation, * marks a group on the surface.", "series": [{"series": "decomposition of an adsorbed fragment, as the crystal changes (reaction: PH₂* → PH* + H*; face: (110); cover of the other sites: none; site: two bonded surface atoms; other atom's group: H)", "what_changes": "the crystal", "here": "AlAs, at two bonded surface atoms (Al–PH₂ and As–H)"}, {"series": "decomposition of an adsorbed fragment, as the reaction changes (crystal: AlAs; face: (110); cover of the other sites: none; site: two bonded surface atoms; other atom's group: H)", "what_changes": "the reaction", "here": "PH₂* → PH* + H*, at two bonded surface atoms (Al–PH₂ and As–H)"}], "method": {"slab": "The slab has 5 atomic layers, and was built at the bulk's r²SCAN+rVV10 lattice constants. Its lowest layer is held, as is the underside's ending of H. The top's reconstruction and cover were chosen, and weren't tested against others. For this record DFT relaxed all but the 24 held atoms of the slab's 76 (Al₃₀As₃₀PH₁₅), in a periodic cell of 12.02 by 11.33 Å at 90° (1.36 nm²) that is 25 Å high. Any DFT that went into making the slab beforehand, as for its lattice constants, was done in our DFT code, another plane-wave PAW code.", "dft": "Plane-wave PAW DFT in VASP 6.6.1, with a cutoff of 500 eV, a 2×2 mesh of k-points shifted from Γ by 0.5 and 0.5 of a step, Gaussian smearing of 0.02 eV and a dipole correction. The PAW datasets are VASP's Al, As_d, H_GW and P_h, whose projectors are applied in real space on slabs. Structures were converged on r²SCAN+rVV10's own forces, to 0.03 eV/Å unless a doubt says otherwise, by our optimiser, in which a learned potential only chooses the next point, or for some of this step's minima by a preconditioned L-BFGS on DFT's forces alone. Each energy is then a single point from a fresh start, with its total moment held at a whole number. Where a closed shell on a slab had orbitals that polarise easily, or a narrow gap, a start with opposed moments was tried too, and a triplet if that won, if the gap was narrow or, in r²SCAN+rVV10, if one atom had filled and empty levels close together. A molecule with a small gap was tried at other total moments. Other methods began from r²SCAN+rVV10's moments, and on a slab kept an open shell's total. The lowest state is given, and that search can miss a lower one. The values in HSE06-D3(BJ), rev-vdW-DF2 and RPBE are such single points on r²SCAN+rVV10's structures, and not those methods' own minima or saddles. RPBE has no dispersion term, so can put a state that dispersion binds, as it does a large adsorbed molecule, far too high. Short launches in RPBE start each run, seed its spins, and print the charges of r²SCAN+rVV10's orbitals, which they then hold still. Their energies and forces, of which VASP can warn, aren't used.", "search": "Paths were searched with the potential PET-MAD (PET-MAD-S 1.6, learned from r²SCAN without spin), with D3(BJ) added. From 17 choices of reacting atoms it relaxed 114 poses with the bonds half made, tried to climb from 17 of them to saddles, and drove the bonds from 10 other starts, and found 20 paths, repeats included. The choices were of these sorts: the group's H moves to a surface As atom that is bonded to its site, and its P atom bonds to a surface As atom that is bonded to its site; the group's H moves to a surface As atom that is bonded to its site, and its P atom bonds to a surface As atom that is three or more bonds from its site; the group's H moves to a surface As atom that is bonded to its site, and its P atom bonds to a surface Al atom that is two bonds from its site; the group's H moves to a surface As atom that is three or more bonds from its site, and its P atom bonds to a surface As atom that is bonded to its site; the group's H moves to a surface As atom that is three or more bonds from its site, and its P atom bonds to a surface As atom that is three or more bonds from its site; the group's H moves to a surface As atom that is three or more bonds from its site, and its P atom bonds to a surface Al atom that is two bonds from its site; the group's H moves to a surface Al atom that is two bonds from its site, and its P atom bonds to a surface As atom that is bonded to its site; the group's H moves to a surface Al atom that is two bonds from its site, and its P atom bonds to a surface As atom that is three or more bonds from its site. 3 of the lowest paths were then tried in DFT. The record gives one that runs downhill from the gas if there is one, and otherwise the lowest, preferring those without side reactions. Each saddle has a negative curvature in DFT, and was followed down on both sides. A lower path, or another reaction altogether, may exist.", "zero_point_terms": "They are harmonic, from the vibrations of 13 atoms at and around the reacting bonds, with all the others held. Each is for r²SCAN+rVV10's own states, and needn't suit a method whose value is between others. DFT's are from central differences of 0.03 Å, which soften the turning of an X–H, so that a free H₂'s or HF's reads up to about 200i cm⁻¹. "}, "known_errors": ["This sort of step missed our check against measurements. Against a barrier that we estimated from the measured lifetime of SiH₃ on Si(001) and an assumed prefactor, with zero-point terms added and the lowest of our mechanisms, r²SCAN+rVV10 was 0.34 eV too low (36% of its size). On the same structures the error was 0.34 eV (37%) in HSE06-D3(BJ), 0.53 eV (56%) in rev-vdW-DF2, 0.40 eV (43%) in RPBE. These checks, and any counts of repeated searches, are from calculations in our DFT code, another code. On our DFT code's structures for 81 cases, VASP's barriers and energies differed from that code's by a mean 0.016 eV in r²SCAN+rVV10 (1.4% of their mean size), by 0.009 eV or less in HSE06-D3(BJ) and RPBE (under 1%), and by 0.031 eV in rev-vdW-DF2 (3%). In the 38 quickest of 64 cases that were repeated whole, r²SCAN+rVV10's values differed by a median 0.013 eV (1%). But three of those searches ended with another path or site, and had values up to fourfold, or 1.5 eV, apart.", "In 94 random steps of this kind, a second search with two to four times the tries found a path more than 0.1 eV lower, or one with no barrier, in 6, where barriers averaged 1.0 eV. Six slower ones hadn't ended, and neither search can find a mechanism that wasn't among its routes.", "In our DFT code, a finer k-mesh moved barriers and reaction energies by under 0.01 eV on average (under 1%), and by 0.17 eV at most.", "Energies are electronic ones, extrapolated to no smearing, with no zero-point, thermal or entropy terms and no spin–orbit coupling. They hold for this slab and coverage, and the slab's size wasn't varied for this case."], "reacting_bonds": {"site_and_mechanism": "the group's H moves to a surface Al atom that is two bonds from its site, and its P atom bonds to a surface As atom that is three or more bonds from its site", "bonds_to_form": ["H75–Al7", "P74–As10"], "bonds_to_break": ["P74–H75"]}, "outcome": "Two saddles were found on the path.", "values": [{"quantity": "barrier", "definition": "The energy of saddle 2 less that of the surface before the step. It's the path's largest rise from a minimum to a later saddle.", "eV": null}, {"quantity": "reverse barrier", "definition": "The energy of saddle 2 less that of the path's end. It's the largest such rise on the way back from the path's end.", "eV": null}, {"quantity": "reaction energy", "definition": "The energy of the path's end less that of the surface before the step. It's negative where the step releases energy. The product is the minimum in which this path ends, and may not be the lowest.", "eV": {"r²SCAN+rVV10": 0.72, "HSE06-D3(BJ)": 0.71, "rev-vdW-DF2": 0.6, "RPBE": 0.77}, "agreement": "The slab's 3 methods with dispersion agree on the sign, and span 0.12 eV, or 17% of r²SCAN+rVV10's value. RPBE, without dispersion, has the same sign as r²SCAN+rVV10.", "zero_point_term_to_add_eV": {"r²SCAN+rVV10": -0.03}}, {"quantity": "reaction energy to the lowest product found", "definition": "The same equation's energy, to the lowest product found, which DFT relaxed from a like state that this or another case had reached on the same face. This case's series take this value. Its route or site, before it relaxed: with the PH in the trough between its own Al and the next row, and the H on another Al. In it P74 is bonded to H76, As11, Al8 and Al9; H75 is bonded to Al2.", "eV": {"r²SCAN+rVV10": 0.26, "HSE06-D3(BJ)": 0.25, "rev-vdW-DF2": 0.16, "RPBE": 0.32}, "agreement": "The slab's 3 methods with dispersion agree on the sign, and span 0.10 eV, or 38% of r²SCAN+rVV10's value. RPBE, without dispersion, has the same sign as r²SCAN+rVV10."}], "notes": ["No rate is given, since the barrier or the vibrations that were calculated don't support one.", "HSE06-D3(BJ)'s exact exchange is on VASP's coarser grid (PRECFOCK = Fast). "], "states": {"about": "All of these are r²SCAN+rVV10's, unless a key names another method. An atom's number is its place in the cell, and a bonded neighbour is any atom within about 1.3 times the sum of the covalent radii, which at a saddle can be a mere contact. Energies count from the surface before the step, with any arriving gas far away. An imaginary wavenumber is from DFT's curvature along a direction that the optimiser's model gave, so its size is roughly a lower limit. Stiff vibrations are the harmonic ones above 1300 cm⁻¹, of the atoms around the reacting bonds alone. A slab's gap and edges are those of the whole thin slab at its k-points, surface states and underside included, so they aren't the material's own. Those points omit Γ, so they can overstate even the slab's gap, and serve only to compare states. The dipole is the whole cell's, and is positive where its positive end is on top. Bader's charges are from VASP's smooth valence density, in basins that critic2 found, and in tests lay up to 0.23 e from those of our DFT code (about 6% of Si's, and 10% of H's). ", "in_order": [{"state": "the surface before the step", "is": "a minimum", "energy_eV": 0.0, "lengths_Å": {"H75–Al7": 4.39, "P74–As10": 4.15, "P74–H75": 1.42}, "stiff_vibrations_per_cm": [2189, 2344, 2374], "bonded_neighbours_Å": {"Al7": "As6 2.37, As19 2.39, As4 2.43", "As10": "Al1 2.40, Al2 2.41, Al22 2.46", "P74": "H75 1.42, H76 1.43, Al8 2.35", "H75": "P74 1.42"}, "bader_charges_e": {"Al7": 1.89, "As10": -1.82, "P74": 0.23, "H75": -0.45}, "gap_eV": {"r²SCAN+rVV10": 1.9, "HSE06-D3(BJ)": 2.27}, "band_edges_from_the_vacuum_eV": {"r²SCAN+rVV10": {"highest_filled": -5.87, "lowest_empty": -3.97}, "HSE06-D3(BJ)": {"highest_filled": -6.09, "lowest_empty": -3.82}}, "dipole_e_Å": -0.02}, {"state": "the path's start", "is": "a minimum", "energy_eV": 0.01, "lengths_Å": {"H75–Al7": 5.36, "P74–As10": 3.88, "P74–H75": 1.43}}, {"state": "saddle 1", "is": "a saddle", "energy_eV": 0.24, "lengths_Å": {"H75–Al7": 3.85, "P74–As10": 3.58, "P74–H75": 1.42}, "angles_deg": {"P74–H75–Al7": 60, "H75–P74–As10": 165}, "stiff_vibrations_per_cm": [2193, 2358, 2374], "bonded_neighbours_Å": {"Al7": "As19 2.41, As6 2.42, As4 2.44", "As10": "Al2 2.40, Al1 2.40, Al22 2.47", "P74": "H76 1.42, H75 1.42, Al8 2.39", "H75": "P74 1.42"}, "bader_charges_e": {"Al7": 1.87, "As10": -1.82, "P74": 0.25, "H75": -0.46}, "gap_eV": {"r²SCAN+rVV10": 1.93, "HSE06-D3(BJ)": 2.29}, "dipole_e_Å": 0.14}, {"state": "intermediate 1", "is": "a minimum", "energy_eV": 0.05, "lengths_Å": {"H75–Al7": 3.1, "P74–As10": 3.59, "P74–H75": 1.42}, "other_bonds_since_the_reactants": "Al7–P74 formed"}, {"state": "saddle 2", "is": "a saddle", "lengths_Å": {"H75–Al7": 1.72, "P74–As10": 2.63, "P74–H75": 1.86}, "angles_deg": {"P74–H75–Al7": 104, "H75–P74–As10": 143}, "imaginary_wavenumber_per_cm": 364, "stiff_vibrations_per_cm": [1372, 2192, 2382], "bonded_neighbours_Å": {"Al7": "H75 1.72, As6 2.46, As4 2.46, As19 2.49, P74 2.84", "As10": "Al2 2.41, Al1 2.45, Al22 2.52, P74 2.63", "P74": "H76 1.42, Al8 2.57, Al7 2.84, As10 2.63", "H75": "Al7 1.72"}, "bader_charges_e": {"Al7": 2.01, "As10": -1.64, "P74": 0.03, "H75": -0.55}, "gap_eV": {"r²SCAN+rVV10": 1.32, "HSE06-D3(BJ)": 1.68}, "dipole_e_Å": 0.2}, {"state": "the path's end", "is": "a minimum", "energy_eV": 0.72, "lengths_Å": {"H75–Al7": 1.59, "P74–As10": 2.41, "P74–H75": 3.23}, "stiff_vibrations_per_cm": [1897, 2185, 2338], "bonded_neighbours_Å": {"Al7": "H75 1.59, As6 2.45, As19 2.50, As4 2.51", "As10": "P74 2.41, Al2 2.44, Al22 2.50, Al1 2.52", "P74": "H76 1.43, As10 2.41, Al8 2.53", "H75": "Al7 1.59"}, "bader_charges_e": {"Al7": 2.05, "As10": -1.45, "P74": -0.06, "H75": -0.7}, "gap_eV": {"r²SCAN+rVV10": 1.77, "HSE06-D3(BJ)": 2.16}, "dipole_e_Å": 0.04}]}, "structures": {"about": "Positions in Å of the reacting groups and the atoms that hold them, with the vacuum along +z. The slab is periodic in its plane, so two bonded atoms may be printed a cell apart. The minima and saddles are r²SCAN+rVV10's.", "the path's start": "Al1 0.00 10.82 14.82; Al2 4.01 10.83 14.83; As4 2.03 4.25 15.14; As6 -2.03 3.97 15.53; Al7 -0.16 5.26 14.83; Al8 4.17 5.60 15.41; As10 2.00 9.68 15.52; As19 0.00 7.05 13.26; Al22 2.05 8.44 13.39; P74 3.66 6.73 17.41; H75 4.03 5.58 18.17; H76 4.93 7.34 17.56", "saddle 1": "Al1 -0.01 10.83 14.82; Al2 4.01 10.84 14.82; As4 2.04 4.04 14.98; As6 -1.99 4.04 15.57; Al7 -0.03 5.34 15.01; Al8 4.00 5.56 15.32; As10 2.00 9.71 15.50; As19 0.02 7.04 13.30; Al22 2.04 8.46 13.37; P74 2.50 6.48 16.94; H75 2.60 5.37 17.83; H76 3.10 7.42 17.81", "saddle 2": "Al1 0.03 10.75 14.85; Al2 4.22 10.87 14.80; As4 1.99 4.09 14.99; As6 -2.05 4.02 15.58; Al7 -0.06 5.42 15.27; Al8 3.81 5.74 15.30; As10 2.18 9.71 15.38; As19 0.00 6.97 13.33; Al22 2.00 8.42 13.23; P74 1.92 7.23 16.21; H75 0.66 5.95 16.74; H76 1.94 7.58 17.58", "the path's end": "Al1 0.00 10.69 14.92; Al2 4.25 10.82 14.80; As4 1.90 4.35 15.16; As6 -2.11 3.99 15.53; Al7 -0.27 5.59 15.38; Al8 3.85 5.91 15.25; As10 2.22 9.55 15.29; As19 -0.01 6.96 13.30; Al22 2.01 8.34 13.12; P74 2.83 7.70 16.71; H75 -0.20 6.57 16.62; H76 4.05 8.35 17.05"}, "run_times": ["relaxations with the learned potential PET-MAD and D3(BJ) (76 atoms): 29 s on 8 vCPUs (AMD EPYC).", "search for the step's paths with the learned potential PET-MAD and D3(BJ) (76 atoms): 1,512 s on 16 vCPUs (AMD EPYC).", "r²SCAN+rVV10 relaxation in VASP, with the learned potential PET-MAD choosing the steps, 3 runs (76 atoms): 494 to 1,101 s each on 32 vCPUs (AMD EPYC, Intel Xeon).", "r²SCAN+rVV10 single point in VASP, after a rough start in RPBE, 9 runs (76 atoms): 781 to 1,614 s each on 32 vCPUs (AMD EPYC).", "r²SCAN+rVV10 search for saddles and their ends in VASP, with the learned potential PET-MAD choosing the steps (76 atoms): 25,013 s on 32 vCPUs (Intel Xeon).", "r²SCAN+rVV10 relaxation in VASP, by a preconditioned L-BFGS (76 atoms): 782 s on 32 vCPUs (AMD EPYC).", "rev-vdW-DF2 single point in VASP, after a rough start in RPBE, 5 runs (76 atoms): 494 to 744 s each on 32 vCPUs (AMD EPYC).", "RPBE single point in VASP, after a rough start in RPBE, 5 runs (76 atoms): 403 to 653 s each on 32 vCPUs (AMD EPYC, Intel Xeon).", "HSE06-D3(BJ) single point in VASP, after a rough start in RPBE, 5 runs (76 atoms): 2,686 to 14,399 s each on 32 vCPUs (AMD EPYC, Intel Xeon).", "r²SCAN+rVV10 force constants by finite differences in VASP, 4 runs (76 atoms): 7,036 to 20,659 s each on 32 vCPUs (AMD EPYC, Intel Xeon).", "search for the lowest product with the learned potential PET-MAD and D3(BJ) (76 atoms): 168 s on 16 vCPUs (Intel Xeon)."]}